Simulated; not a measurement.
{"formula": "Sc2RhSn", "space_group": "P4/mmm", "property": "optical response and colour of a metal", "method": {"name": "r²SCAN", "program": "dft", "known_error": "In our tests on 21 metals, its reflectance near 633 nm missed the measured one by 4 percentage points in the median, but by 19 to 28 in copper, TiN and AuAl₂, and in an earlier test by 38 in VN."}, "notes": ["The spectrum is that of independent particles, without local fields or spin–orbit coupling. The free electrons' damping isn't calculated, but taken as 0.1 eV. The transitions between bands are smeared by 0.1 eV, and their lifetimes, which would smooth peaks and dips, are left out.", "A reflectance is a flat surface's at normal incidence, and the colour is that of its mirror reflection in daylight. They and ε are means over polarisations. The film is free-standing and has that mean ε, and the sunlight is AM1.5G. The sphere is far smaller than the wavelength, and a value for a range is a mean over photon energy.", "The lowest plasmon is taken as the first energy at which ε₁ rises through zero with an ε₂ under 2, or under 5 if that zero is sharp. The strongest peak of energy loss can lie far higher. Over 8 eV ε₁ often grazes zero, so the plasmon can be many eV wide, and another zero could have counted. Its energy hasn't been tested against measurement."], "structure": {"cell": {"a": 3.2, "c": 7.665}, "sites": [["Sc", "2g", 0, 0, 0.2129], ["Rh", "1c", 0.5, 0.5, 0], ["Sn", "1d", 0.5, 0.5, 0.5]], "relaxed_in": "r²SCAN", "starting_structure": "a calculated one from the Alexandria database"}, "values": {"unscreened_plasma_energy_of_free_electrons_eV": 4.08, "least_unscreened_plasma_energy_over_polarisations_eV": 3.92, "polarisation_of_plasmon_and_onset": "along c", "lowest_plasmon_eV": 13.13, "interband_onset_eV": null, "reflectance_percent": {"450 nm": 50, "550 nm": 51, "633 nm": 55, "650 nm": 57}, "permittivity_at_633_nm": {"ε1": -0.41, "ε2": 22}, "interband_ε2": {"0.5 eV": 19, "0.75 eV": 24, "1 eV": 26, "1.25 eV": 31, "1.5 eV": 34, "2 eV": 21, "3 eV": 14, "5 eV": 11}, "plasmonic_quality_−ε1/ε2_at_633_nm": 0.02, "colour_CIELAB": {"L*": 77, "a*": 0, "b*": 2, "C*": 2}, "sunlight_absorbed_by_an_opaque_piece_percent": 44, "daylight_through_a_10_nm_film_percent": 22, "width_of_hyperbolic_range_eV": 0.0, "absorption_of_a_small_sphere_in_water_um2_per_um3": {"400 to 700 nm": 14, "700 to 1350 nm": 4.1}, "mean_interband_ε2_from_800_to_2500_nm": 28}, "ground_state": {"method": "r²SCAN", "program": "dft", "energy_above_hull_meV_per_atom": 96, "magnetic_order": "none"}, "notes_on_the_results": {"notes": ["The free electrons' plasma energy is 4.08 eV (3.9 across c and 4.4 along c). The plasmon is given for light polarised along c, where the crystal conducts best. That polarisation's ε₁ first rises through zero at 0.81 eV, but with an ε₂ of 31 that is too damped to count as a plasmon. The lowest zero that is sharp, or has little loss, is the plasmon at 13.13 eV.", "Up to 8 eV, the mean ε₂ of the transitions between bands has local peaks of 36 at 1.4 eV and 17 at 4.5 eV. For light polarised along c, the ε₂ of the transitions between bands is already over 1 at 0.3 eV, the lowest energy that is looked at, so no onset is given. A clear window, in which it stays under 1 just above the plasmon, is looked for only where the plasmon lies under 5 eV.", "At 633 nm, by axis, ε is 0.51 + 25i across c and −2.3 + 14i along c. Depending on the polarisation, it reflects 57% across c and 52% along c, a contrast of 6 points by the unrounded values.", "The absorption of a small sphere of it in water has no strong, clear peak between 0.5 and 5 eV, but rises to 44 μm² per μm³ by 5 eV. The sphere's plasmon needs ε₁ near −3.5 and a small ε₂.", "From 2.40 eV to 4.41 eV, ε₁ is negative for one polarisation and positive for another, and that is the widest of several such stretches. But to count as hyperbolic it has to be larger in size than ε₂ in both, and no such range is 0.05 eV wide. Within that stretch it comes nearest at 4.00 eV, where ε is −3.2 + 14i across c and 10 + 15i along c."]}, "run_times": {"this_property": ["r²SCAN single point with independent-particle optics (4 atoms, 726 k-points, 363-point k-mesh for the optics, 67 bands, k·p interpolation between the k-points): 61 s on 4 vCPUs (Intel Xeon)."]}}